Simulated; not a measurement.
{"formula": "RbSn2Cl5", "space_group": "I4/mcm", "property": "Bader charges", "method": {"name": "r²SCAN+rVV10, with Bader's analysis of the density", "program": "our DFT code", "known_error": "In our tests on over 100 crystals, our DFT code's and VASP's mean charges of an element differed by 0.01 e in the median, and by about 0.3 e at most, in perchlorates, where our DFT code's match a calculation with all the electrons."}, "notes": ["A Bader charge is not an oxidation state: in a salt it's usually smaller, and in an alloy it also counts how the atoms share the space.", "Our own script averages the atoms' charges, and gives any maximum of the density on a bond between two like atoms of a non-metal or metalloid to those atoms.", "The values leave out spin–orbit coupling.", "The remaining notes are on the crystal's structure and ground state.", "The gap of a halide in r²SCAN+rVV10 is typically 25 to 35% too narrow, by our tests."], "structure": {"cell": {"a": 7.99, "c": 14.056}, "sites": [["Rb", "4a", 0, 0, 0.25], ["Sn", "8h", 0.1751, 0.6751, 0], ["Cl", "4c", 0, 0, 0], ["Cl", "16l", 0.1669, 0.6669, 0.3665]], "relaxed_in": "r²SCAN+rVV10", "starting_structure": "a calculated one from the Materials Cloud three-dimensional crystals database, as copied in the data set Massive Atomic Diversity"}, "values": {"mean_charges_e": {"Rb": 0.87, "Sn": 1.32, "Cl": -0.7}, "mean_basin_volumes_Å3": {"Rb": 26.5, "Sn": 21.9, "Cl": 30.8}}, "ground_state": {"method": "r²SCAN+rVV10", "program": "our DFT code", "energy_above_hull_meV_per_atom": 0, "magnetic_order": "none"}, "run_times": {"this_property": ["Our DFT code, r²SCAN+rVV10 single point with Bader charges (16 atoms, 5×5×5 k-mesh): 38 s on 4 vCPUs (AMD EPYC)."]}}